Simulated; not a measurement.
{"material": "amorphous Hf₆₁Si₂₃Al₁₆ oxide", "family": "amorphous high-κ oxides", "design": {"base": "Hf", "second": "Al", "second_percent": 16, "third": "Si", "third_percent": 23, "fourth": null, "fourth_percent": 0, "nitrogen": 0}, "nominal_atomic_percent": {"Al": 5.48, "Hf": 20.89, "O": 65.75, "Si": 7.88}, "method": "One cell of this glass, which learned potentials quenched from the melt and DFT then relaxed. One cell's values scatter about the glass's. Springs kept the hot anions from pairing. So fast a quench leaves more disorder than a real glass has, and the composition may really crystallise or unmix. VASP then calculated the cells in r²SCAN+rVV10 at one k-point, without spin. A cell counts as relaxed if no force is over 0.15 eV/Å. A learned potential proposes how the ions follow a strain or a field, and directions in which it slides are pinned. That can leave one cell's modulus a fifth too high. The moduli are Voigt's averages, an upper bound. Neighbours are counted within 1.32 times the cation's usual distance to its three nearest anions, and their means are over the cations. The mean bond length averages each kind of bond's median. The formation energy is from the elements' crystals and molecules, whose runs had their own cutoff and k-meshes, with no correction. The electrons' responses are plain r²SCAN's. The spectrum is of independent electrons on a finer mesh, with the empty bands raised by HSE06's shift. Tauc's line is fitted where α is 30,000 to 200,000 per cm, and no gap is given where it ends well below the cells' lowest transitions. The index is at 633 nm, from ε∞ in a finite field, with that spectrum's dispersion.", "check_against_measurements": {"summary": "Against measurements on dense films and bulk glasses of oxides and oxynitrides, this method's mean error, and its root-mean-square error in a change, were: density 1% low and 5% (45 cases); Young's modulus 18% low and 21% (29 cases); index 1% high and 3% (34 cases); dielectric constant κ 3% low and 37% (76 cases); Tauc gap 13% low and 23% (31 cases, and 1 with no value). Over amorphous materials of all sorts, they were 1% high and 2% for 50 bond lengths, and 1% high and 13% for 53 coordination numbers. No formation energy or thermal conductivity was compared.", "properties": {"density": {"bar": "met", "least_change_taken_as_resolved": "12%"}, "Young's modulus": {"bar": "missed, with an error in a change of 21% (23% among films), against a bar of 11% and 64% for predicting no change", "least_change_taken_as_resolved": "26%"}, "refractive index": {"bar": "missed, with an error in a change of 4.1% among films, against a bar of 3.5% and 19% for predicting no change", "least_change_taken_as_resolved": "7%"}, "dielectric constant κ": {"bar": "missed, with an error in a change of 37% (45% among films), against a bar of 15% and 90% for predicting no change", "least_change_taken_as_resolved": "57%"}, "Tauc gap": {"bar": "missed, with an error in a change of 23%, against a bar of 9% and 39% for predicting no change", "least_change_taken_as_resolved": "26%"}, "mean bond length": {"bar": "missed, with an error in a change of 2.7% among films, against a bar of 2% and 22% for predicting no change", "least_change_taken_as_resolved": "4%"}, "mean coordination number": {"bar": "missed, with an error in a change of 13% (15% among films), against a bar of 10% and 69% for predicting no change", "least_change_taken_as_resolved": "17%"}}}, "atoms_in_the_cell": {"Al": 6, "Hf": 21, "O": 67, "Si": 8}, "density_g_per_cm3": 7.111, "youngs_modulus_gpa": 135.466, "mean_coordination": 5.543, "mean_bond_length_angstrom": 1.979, "formation_energy_ev_per_atom": -3.459, "bulk_modulus_gpa": 119.453, "shear_modulus_gpa": 51.666, "failures": [], "structure_from_the_learned_potential": {"cubic_cell_side_angstrom": 10.704, "positions_angstrom": {"Al": [[3.118, 8.346, 8.796], [9.06, 4.58, 7.168], [3.685, 2.671, 8.108], [8.243, 0.867, 4.742], [6.17, 8.271, 7.443], [10.063, 9.695, 6.01]], "Hf": [[2.25, 4.946, 0.201], [1.936, 7.518, 2.755], [5.255, 10.443, 9.602], [0.228, 1.517, 7.663], [4.965, 5.433, 9.05], [7.414, 4.176, 2.649], [2.912, 2.012, 5.288], [6.152, 7.264, 4.483], [5.97, 3.384, 6.025], [6.124, 10.309, 2.175], [5.368, 7.232, 1.152], [5.522, 0.021, 5.627], [8.184, 10.59, 8.055], [8.02, 6.826, 9.334], [7.632, 2.873, 9.44], [1.573, 10.461, 10.698], [4.467, 2.612, 0.449], [3.044, 6.724, 6.19], [4.215, 4.855, 3.173], [0.52, 5.012, 4.501], [0.019, 1.993, 3.721]], "O": [[5.818, 8.419, 2.892], [2.22, 5.577, 3.561], [8.924, 4.688, 9.557], [3.722, 6.876, 2.299], [7.667, 8.711, 8.687], [4.886, 8.618, 8.652], [8.225, 0.087, 1.478], [1.513, 5.644, 6.159], [4.619, 1.79, 6.53], [7.366, 7.612, 6.154], [4.447, 0.315, 3.147], [2.438, 9.482, 2.186], [9.431, 5.308, 5.576], [3.274, 3.818, 9.606], [1.313, 3.156, 4.865], [3.428, 10.628, 5.503], [10.191, 10.281, 7.726], [2.34, 8.219, 4.707], [0.613, 3.784, 10.58], [4.636, 4.105, 7.463], [1.385, 8.44, 9.603], [4.197, 3.37, 4.574], [6.862, 10.537, 4.036], [8.08, 2.819, 0.772], [1.006, 1.028, 9.386], [10.335, 1.57, 1.701], [8.203, 2.077, 3.187], [6.895, 1.669, 5.65], [10.678, 6.799, 3.281], [2.523, 8.668, 7.102], [5.849, 3.664, 9.943], [6.279, 6.504, 8.052], [10.058, 7.99, 5.808], [5.997, 5.893, 2.697], [6.884, 4.333, 4.537], [7.51, 3.752, 7.446], [9.105, 1.747, 8.496], [3.417, 6.589, 8.151], [0.956, 10.386, 5.684], [3.15, 3.908, 1.6], [0.04, 9.688, 1.132], [6.542, 6.249, 10.567], [9.782, 1.696, 5.494], [4.266, 1.514, 9.3], [1.256, 6.753, 0.888], [5.202, 8.589, 5.781], [8.958, 6.332, 7.582], [8.559, 5.695, 1.942], [0.726, 5.891, 9.299], [10.134, 3.826, 3.295], [3.295, 9.804, 9.931], [9.717, 10.519, 3.63], [9.621, 7.474, 10.334], [8.381, 10.274, 6.042], [8.795, 8.391, 2.206], [1.997, 1.131, 3.562], [3.932, 6.255, 10.625], [8.238, 6.92, 4.197], [2.793, 1.078, 1.092], [2.184, 2.211, 7.2], [10.541, 3.78, 7.87], [7.003, 0.943, 9.402], [4.585, 6.039, 4.994], [5.494, 0.923, 0.771], [6.153, 10.292, 7.464], [5.584, 3.498, 2.038], [5.806, 9.112, 0.482]], "Si": [[10.547, 4.477, 9.373], [2.293, 9.503, 5.737], [2.95, 0.291, 2.528], [0.479, 7.262, 10.214], [8.868, 6.919, 5.919], [9.112, 6.914, 2.811], [9.51, 9.845, 2.138], [8.751, 1.676, 1.676]]}}, "structure_relaxed_by_dft": {"cubic_cell_side_angstrom": 10.673, "positions_angstrom": {"Al": [[3.109, 8.317, 8.783], [9.021, 4.563, 7.143], [3.66, 2.667, 8.091], [8.224, 0.845, 4.73], [6.159, 8.238, 7.419], [10.037, 9.654, 6.022]], "Hf": [[2.238, 4.932, 0.221], [1.934, 7.494, 2.745], [5.245, 10.404, 9.572], [0.219, 1.517, 7.61], [4.942, 5.417, 9.028], [7.435, 4.169, 2.648], [2.905, 1.998, 5.272], [6.135, 7.232, 4.466], [5.939, 3.374, 6.003], [6.125, 10.273, 2.164], [5.35, 7.21, 1.151], [5.51, 0.011, 5.6], [8.155, 10.565, 8.044], [7.991, 6.797, 9.309], [7.602, 2.873, 9.41], [1.575, 10.447, 10.665], [4.453, 2.598, 0.456], [3.034, 6.707, 6.175], [4.223, 4.83, 3.162], [0.52, 4.998, 4.487], [0.004, 1.99, 3.714]], "O": [[5.774, 8.395, 2.889], [2.205, 5.545, 3.529], [8.891, 4.682, 9.52], [3.718, 6.839, 2.299], [7.635, 8.684, 8.666], [4.876, 8.58, 8.629], [8.216, 0.094, 1.448], [1.493, 5.636, 6.148], [4.602, 1.778, 6.522], [7.353, 7.604, 6.124], [4.451, 0.324, 3.158], [2.447, 9.451, 2.18], [9.395, 5.284, 5.556], [3.254, 3.815, 9.579], [1.307, 3.152, 4.821], [3.425, 10.592, 5.49], [10.153, 10.236, 7.728], [2.325, 8.194, 4.699], [0.606, 3.77, 10.553], [4.602, 4.097, 7.433], [1.379, 8.434, 9.572], [4.197, 3.344, 4.558], [6.864, 10.477, 4.022], [8.064, 2.831, 0.772], [1.017, 1.031, 9.337], [10.329, 1.574, 1.686], [8.191, 2.047, 3.18], [6.87, 1.659, 5.619], [10.65, 6.792, 3.268], [2.519, 8.65, 7.095], [5.822, 3.652, 9.909], [6.262, 6.469, 8.007], [10.051, 7.959, 5.785], [6.004, 5.88, 2.68], [6.869, 4.343, 4.531], [7.473, 3.739, 7.43], [9.081, 1.749, 8.476], [3.388, 6.566, 8.136], [0.952, 10.378, 5.694], [3.148, 3.884, 1.604], [0.057, 9.649, 1.134], [6.502, 6.215, 10.523], [9.756, 1.691, 5.503], [4.243, 1.506, 9.275], [1.253, 6.748, 0.884], [5.175, 8.545, 5.773], [8.93, 6.317, 7.556], [8.548, 5.694, 1.893], [0.716, 5.884, 9.267], [10.031, 3.831, 3.303], [3.296, 9.768, 9.925], [9.694, 10.508, 3.62], [9.583, 7.468, 10.31], [8.362, 10.238, 6.029], [8.75, 8.384, 2.203], [1.982, 1.11, 3.561], [3.904, 6.249, 10.594], [8.218, 6.885, 4.173], [2.799, 1.088, 1.098], [2.168, 2.223, 7.167], [10.51, 3.77, 7.838], [6.972, 0.954, 9.377], [4.565, 6.01, 4.976], [5.483, 0.915, 0.775], [6.133, 10.268, 7.445], [5.59, 3.488, 2.04], [5.822, 9.079, 0.477]], "Si": [[10.517, 4.466, 9.342], [2.284, 9.478, 5.73], [2.952, 0.29, 2.53], [0.472, 7.256, 10.182], [8.849, 6.896, 5.896], [9.089, 6.903, 2.786], [9.491, 9.824, 2.129], [8.74, 1.68, 1.658]]}}, "run_times": ["melt and quench on the learned potential PET-MAD-S 1.6 (with VASP's single points, to correct its pressure), 6 runs (97 to 102 atoms): 4,662 to 8,701 s each on 4 vCPUs (AMD EPYC).", "r²SCAN+rVV10 relaxation in VASP, 6 runs (97 to 102 atoms): 308 to 399 s each on 16 vCPUs (AMD EPYC, Intel Xeon).", "r²SCAN response to a field in VASP, 4 runs (97 to 102 atoms): 867 to 1,455 s each on 16 vCPUs (AMD EPYC, Intel Xeon).", "r²SCAN+rVV10 force constants in VASP, 4 runs (97 to 102 atoms): 561 to 931 s each on 16 vCPUs (AMD EPYC, Intel Xeon).", "r²SCAN+rVV10 elastic constants in VASP, 6 runs (97 to 102 atoms): 855 to 1,695 s each on 16 vCPUs (AMD EPYC, Intel Xeon).", "HSE06 levels in VASP, 4 runs (97 to 102 atoms): 185 to 230 s each on 16 vCPUs (AMD EPYC, Intel Xeon).", "r²SCAN optical spectrum in VASP, 4 runs (97 to 102 atoms): 622 to 1,035 s each on 16 vCPUs (AMD EPYC, Intel Xeon)."]}